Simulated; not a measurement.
{"formula": "La3BiS6", "space_group": "R-3", "property": "band gap under pressure", "method": {"name": "r²SCAN+rVV10, from cells of slightly less and more volume with the shape and atoms relaxed, at 0 K", "program": "dft", "known_error": "In our tests of r²SCAN on nine mostly stiff crystals without moments, the gap's dE/d ln V was on average 1.0 eV from the measured one and its dE/dP 7 meV per GPa, though a soft crystal's error per GPa can be many times that."}, "notes": ["The slopes leave out spin–orbit coupling, which can change them.", "The remaining notes are on the crystal's structure and ground state.", "Without spin–orbit coupling, the gap in r²SCAN+rVV10 of a compound of Pb, Bi or Po can be far wider than the real one, as it is in PbTe and Bi₂Te₃.", "With spin–orbit coupling a gap in r²SCAN+rVV10 is usually too narrow, so it needn't be nearer the real one than the gap without."], "caution": "Some of these results are doubtful; see the notes after them.", "values": {"gap_slope_with_pressure_meV_per_GPa": -16.5, "gap_slope_with_log_volume_eV": 1.02, "least_direct_gap_slope_with_log_volume_eV": -0.13, "hydrostatic_bulk_modulus_GPa": 61.6}, "structure": {"cell": {"a": 11.995, "c": 14.15}, "sites": [["La", "18f", 0.0471, 0.2689, 0.2036], ["Bi", "3a", 0, 0, 0], ["Bi", "3b", 0, 0, 0.5], ["S", "18f", 0.0222, 0.2124, 0.4009], ["S", "18f", 0.031, 0.1912, 0.876]], "relaxed_in": "r²SCAN+rVV10", "starting_structure": "a calculated one from the Alexandria database"}, "ground_state": {"method": "r²SCAN+rVV10", "program": "dft", "energy_above_hull_meV_per_atom": 78, "band_gap_eV": 2.59, "band_gap_with_spin_orbit_eV": 1.96, "magnetic_order": "none"}, "notes_on_the_results": {"notes": ["With 2% less and more volume (steps of 0.02 in ln V), and the shape and atoms relaxed, the pressure changes by +1.28 and −1.18 GPa, which is a bulk modulus of 61.6 GPa. Each 1% of volume changes a by 0.32% and c by 0.36%.", "The r²SCAN+rVV10 gap changes by −24 meV when squeezed and by +16 meV when stretched, so dE/d ln V is 1.02 eV and dE/dP is −16.5 meV per GPa.", "The least direct gap changes by +1 meV when squeezed and by −5 meV when stretched, so its dE/d ln V is −0.13 eV and its dE/dP is 2.2 meV per GPa. The two sides differ, so that slope is rough.", "A slope of under 1 eV in the volume is within the method's error, so even its sign is unsure."]}, "run_times": {"this_property": ["r²SCAN+rVV10 relaxation in a fixed cell, 5 runs (20 atoms, 81 k-points): from 13 s (1 step) to 30 s (5 steps) on 16 vCPUs (AMD EPYC), summing to 1.9 min.", "r²SCAN+rVV10 single point with band energies, 3 runs (20 atoms, 3×3×3 k-mesh, bands at 9 k-points): 7 to 9 s each on 16 vCPUs (AMD EPYC), summing to 24 s.", "Together these used 38 vCPU-minutes."]}}